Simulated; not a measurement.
{"formula": "Ba2Zn2P2O", "space_group": "C2/m", "property": "Bader charges", "method": {"name": "r²SCAN, with Bader's analysis of the density", "program": "our DFT code", "known_error": "In our tests on over 100 crystals, our DFT code's and VASP's mean charges of an element differed by 0.01 e in the median, and by about 0.3 e at most, in perchlorates, where our DFT code's match a calculation with all the electrons."}, "notes": ["A Bader charge is not an oxidation state: in a salt it's usually smaller, and in an alloy it also counts how the atoms share the space.", "Our own script averages the atoms' charges, and gives any maximum of the density on a bond between two like atoms of a non-metal or metalloid to those atoms.", "The remaining notes are on the crystal's structure and ground state.", "The gap of an oxide of Zn, Cd, In or tetravalent Sn in r²SCAN is often half the real one."], "structure": {"cell": {"a": 12.029, "b": 4.027, "c": 7.359, "beta": 122.38}, "sites": [["Ba", "4i", 0.4535, 0, 0.7087], ["Zn", "4i", 0.1951, 0, 0.0826], ["P", "4i", 0.1927, 0, 0.7348], ["O", "2a", 0, 0, 0]], "relaxed_in": "r²SCAN", "starting_structure": "a calculated one from the Open Quantum Materials Database"}, "values": {"mean_charges_e": {"Ba": 1.42, "Zn": 0.69, "P": -1.41, "O": -1.39}, "mean_basin_volumes_Å3": {"Ba": 25.5, "Zn": 13.3, "P": 29.4, "O": 14.3}}, "ground_state": {"method": "r²SCAN", "program": "our DFT code", "energy_above_hull_meV_per_atom": 15, "magnetic_order": "none"}, "run_times": {"this_property": ["Our DFT code, r²SCAN single point with Bader charges (7 atoms, 240 k-points): 13 s on 4 vCPUs (AMD EPYC)."]}}